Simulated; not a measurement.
{"formula": "PbB4O7", "space_group": "Pmn2_1", "property": "relaxed structure and ground state", "method": {"name": "PBE", "program": "VASP 6.6.1", "in_general": "The crystal is relaxed with density functional theory in VASP, a plane-wave PAW code, using PBE, a GGA functional, with spin. DFT starts from a learned potential's guess (PET-MAD or PET-OMat) where that lies near the starting structure, and from the starting structure too where the guess goes far. A few collinear magnetic orders are tried wherever a moment survives, and the relaxation keeps the starting symmetry unless such an order lowers it. All this is at 0 K, for perfectly ordered crystals, without zero-point energy, spin–orbit coupling, a Hubbard U or long-range dispersion forces. VASP gives the energies, forces and stresses, and our own optimiser moves the atoms and the cell, with the stress corrected for the finite cutoff.", "caveats": ["Spin–orbit coupling, which is left out, may narrow this gap. In our tests on 186 insulators with lead, pooled over methods from PBE and r²SCAN to hybrids and G₀W₀, it took 0.3 eV off the gap in the median, and up to 1.4."]}, "values": {"volume_Å3_per_atom": 8.83, "density_g_per_cm3": 5.68, "formation_energy_eV_per_atom": -2.219, "band_gap_eV": 4.22, "least_direct_gap_eV": 4.83, "magnetic_order": "none"}, "structure": {"cell": {"a": 10.965, "b": 4.502, "c": 4.292}, "sites": [["Pb", "2a", 0, 0.1943, 0], ["B", "4b", 0.1222, 0.6741, 0.4904], ["B", "4b", 0.2485, 0.8237, 0.9615], ["O", "2a", 0, 0.7608, 0.3835], ["O", "4b", 0.1369, 0.733, 0.8206], ["O", "4b", 0.1452, 0.3615, 0.4189], ["O", "4b", 0.2184, 0.8732, 0.3157]], "relaxed_in": "PBE", "starting_structure": "a measured one from the Crystallography Open Database", "before_relaxation": {"space_group": "Pmn2_1", "cell": {"a": 10.86, "b": 4.463, "c": 4.251}, "sites": [["Pb", "2a", 0, 0.1984, 0], ["B", "4b", 0.1224, 0.675, 0.4932], ["B", "4b", 0.2479, 0.82, 0.9652], ["O", "2a", 0, 0.765, 0.3842], ["O", "4b", 0.1361, 0.73, 0.8252], ["O", "4b", 0.1448, 0.362, 0.4182], ["O", "4b", 0.2195, 0.872, 0.3182]]}}, "measured": ["Measured at 293 K: a = 10.860 Å, b = 4.463 Å and c = 4.251 Å (Corker and Glazer, Acta Crystallographica B, 1996; COD 2101476). The relaxed volume is 2.8% larger. In the measured cell, the relaxed fractional coordinates put every atom within 0.03 Å of its measured place."], "notes_on_the_results": {"notes": ["Relaxed PbB₄O₇: space group Pmn2_1, 24 atoms in the primitive cell, 8.83 Å³ per atom, 5.68 g/cm³", "Neighbours: Pb has 12 O at 2.52 to 3.11 Å [3 more O at 3.20 to 3.29 Å]. B1 and B2 have 4 O at 1.42 to 1.57 Å. O1 and O3 have 2 B at 1.45 to 1.47 Å (132° apart) and 1 Pb at 2.52 to 2.55 Å. O2 has 2 B at 1.42 and 1.45 Å (124° apart) and 2 Pb at 2.68 and 2.95 Å. O4 has 3 B (1 at 1.54 and 2 at 1.57 Å). The shortest Pb–B distance is 3.20 Å.", "Formation energy: −2.219 eV per atom, from fcc Pb (space group Fm-3m), α-rhombohedral B (space group R-3m) and O₂ molecules.", "Magnetism: no moments survive from a start with parallel spins.", "Band gap (PBE): 4.22 eV, indirect, from the zone-boundary point k = (0, 0.5, 0) to Γ. The least direct gap is 4.83 eV, at Γ. Spin–orbit coupling, which is left out, may narrow this gap. In our tests on 186 insulators with lead, pooled over methods from PBE and r²SCAN to hybrids and G₀W₀, it took 0.3 eV off the gap in the median, and up to 1.4. Here k is in the reciprocal axes of the conventional cell."]}, "run_times": {"this_calculation": ["VASP, PBE single point, 2 runs (24 atoms): 70 s (24 k-points, spin-polarised, light settings) and 75 s (100 k-points) on 32 vCPUs (AMD EPYC).", "The learned potential PET-OMat, finite-difference Hessian to precondition DFT's relaxation (24 atoms): 12 s on 4 vCPUs (AMD EPYC).", "VASP, PBE relaxation (24 atoms, 24 k-points, 3 steps): 83 s on 32 vCPUs (Intel Xeon).", "VASP, PBE single point with band energies (24 atoms, 48 k-points, bands at 95 k-points): 2.0 min on 32 vCPUs (Intel Xeon).", "Together these used 3.1 vCPU-hours."]}}